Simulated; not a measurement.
{"formula": "Zr5Co", "space_group": "Cm", "property": "magnetic ordering temperature, exchange couplings and magnons", "method": {"name": "r²SCAN linear response, with a classical Monte Carlo", "program": "The DFT code and UppASD 6.0.2"}, "notes": ["The spins are turned slightly, with all the electrons free to relax, and the energy is mapped on E = −Σ J e·e over pairs of unit vectors, so a positive J favours parallel spins.", "The Curie–Weiss temperature is much rougher than an ordering temperature, and can have the wrong sign where couplings compete.", "A coupling's neighbours are the number of such pairs that an atom of its first site has, on average.", "An element's sites are numbered as they come in the structure.", "The remaining notes are on the crystal's structure and ground state.", "r²SCAN puts the magnetic metals Cr, Fe and Co too low in energy beside many of their compounds, so one that has been made can seem unstable, most of all where that element is among its competing phases.", "r²SCAN can give a metal moments that are too large, or that the real one lacks, and can choose the wrong order."], "caution": "Some of these results are doubtful; see the notes after them.", "structure": {"cell": {"a": 10.856, "b": 3.204, "c": 7.67, "beta": 108.29}, "sites": [["Zr", "2a", 0, 0, 0], ["Zr", "2a", 0.0423, 0, 0.4142], ["Zr", "2a", 0.2955, 0, 0.1575], ["Zr", "2a", 0.3671, 0, 0.63], ["Zr", "2a", 0.6709, 0, 0.7803], ["Co", "2a", 0.7254, 0, 0.3778]], "relaxed_in": "r²SCAN", "starting_structure": "a calculated one from the Alexandria database"}, "values": {"neel_temperature_K": 153, "mean_field_temperature_K": 265, "curie_weiss_temperature_K": 229, "model_keeps_the_order": true, "magnon_bandwidth_meV": 210, "fastest_magnon_speed_km_per_s": 29, "mean_spins_with_what_they_induce_μB": {"Co": 0.91}, "chief_couplings": [{"pair": "Co–Co", "distance_Å": 3.2, "neighbours": 2, "spins": "parallel", "J_meV": 19.4}, {"pair": "Co–Co", "distance_Å": 5.66, "neighbours": 4, "spins": "parallel", "J_meV": 0.7}, {"pair": "Co–Co", "distance_Å": 6.41, "neighbours": 2, "spins": "parallel", "J_meV": 8.6}, {"pair": "Co–Co", "distance_Å": 7.25, "neighbours": 4, "spins": "parallel", "J_meV": 0.7}, {"pair": "Co–Co", "distance_Å": 8.05, "neighbours": 4, "spins": "opposed", "J_meV": -0.45}, {"pair": "Co–Co", "distance_Å": 9.61, "neighbours": 2, "spins": "parallel", "J_meV": 1.0}]}, "ground_state": {"method": "r²SCAN", "program": "dft", "energy_above_hull_meV_per_atom": 86, "magnetic_order": "antiferromagnetic"}, "notes_on_the_results": {"notes": ["In this calculation it is a metal. The moment on Zr5 (0.11 μB) counts as induced, and not as a spin. Induced moments are by Hirshfeld's partitioning.", "All of one atom's couplings add up to: Co +68.5 meV. In such a sum each counts as positive where it favours this order. The model fades them out between 12 and 24 Å, and each sum is of the faded ones, though the chief couplings are given whole. In the model, parallel spins lie 4.7 meV per spin above this order, with the structure held.", "In the model this order is stable against every small turn, so no spiral, canting or other order lies lower.", "Moments this small change their size as they turn, which the model leaves out, so the temperatures may be wrong by a factor of two or more.", "The magnons are from linear spin-wave theory without anisotropy. The long waves' speed in the slowest direction couldn't be settled. The higher magnons would be broadened by the electrons' spin flips. The model holds these small moments at a fixed size, so its magnons may be far off.", "The response is on a k-mesh of 405 points, with a smearing of 0.1 eV.", "A metal's distant couplings converge slowly. In our test on 142 metals of up to 16 atoms, by the force theorem, a k-mesh 1.5 times as fine, with the couplings faded out by 36 Å, changed the mean-field temperature by a median 1%. It changed those stiffnesses and magnon speeds that we would give as values by a median 3%, and one in ten by over 14%, and it reversed the order's stability against small turns in 9 of the metals."]}, "run_times": {"this_property": ["r²SCAN single point (12 atoms, 60 k-points, spin-polarised, light settings): 30 s on 4 vCPUs (AMD EPYC).", "r²SCAN single point with exchange couplings (12 atoms, 405 k-points, spin-polarised): 11 min on 16 vCPUs (Intel Xeon).", "UppASD, classical Heisenberg Monte Carlo temperature scan with the model's ground state and spin waves (2 spins and 462 couplings per cell, supercells of some thousands of spins): 4.4 min on 2 vCPUs (AMD EPYC).", "Together these used 3.2 vCPU-hours."]}}